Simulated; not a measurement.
{"formula": "CuInSe2", "space_group": "I-42d", "property": "dilute substitutional solute", "of": {"solute": "Si"}, "method": {"name": "r²SCAN supercell, relaxed in a fixed cell and corrected for its strain", "program": "dft", "known_error": "In pure non-magnetic metals, plain r²SCAN missed 22 measured heats of solution by 0.13 eV on average and up to 0.5, 32 changes of volume by 0.6 Å³ and up to 3.8, with transition metals' the worst, and 18 bindings with a vacancy by 0.07 eV and up to 0.2, and all three heats at saturation were 0.3 to 0.7 eV too high; no compound was checked."}, "notes": ["One atom of Si took the place of one of In or Se or Cu in a supercell of 48 atoms that repeats every 10.9 Å, and the atoms were relaxed in the fixed cell. Each of three unlike sites was calculated.", "No site between the atoms was calculated. Each relaxation kept its starting symmetry, so a lower form with less would have been missed. Zero-point motion and the entropy of vibrations are left out.", "The remaining notes are on the crystal's structure and ground state.", "r²SCAN puts Cu's and Ag's filled d levels too high, so such a compound's gap is typically 0.6 to 1.1 eV too narrow, and can close."], "caution": "Some of these results are doubtful; see the notes after them.", "values": {"heat_of_solution_from_its_element_eV": null, "heat_of_solution_at_saturation_eV": null, "change_of_volume_Å3_per_solute_atom": null}, "structure": {"cell": {"a": 5.803, "c": 11.67}, "sites": [["Cu", "4a", 0, 0, 0], ["In", "4b", 0, 0, 0.5], ["Se", "8d", 0.2205, 0.25, 0.125]], "relaxed_in": "r²SCAN", "starting_structure": "a measured one from the Crystallography Open Database"}, "ground_state": {"method": "r²SCAN", "program": "dft", "energy_above_hull_meV_per_atom": 0, "magnetic_order": "none"}, "notes_on_the_results": {"notes": ["With the Si on In, a check fails. The electrons or holes that it frees crowd the bands of so small a supercell, which can make its energy far too high. So the numbers below are only as calculated, and none counts as a value.", "Its heat of solution on In is 0.25 eV, counted from Si (space group Fd-3m). That is for the growth of the host that favours the solute most, with a chemical potential, counted from the element at 0 K, of −1.78 eV for In, in equilibrium with elemental Se and solid Cu₂InSe₃ from OQMD. It would be 1.75 eV on Se and 2.40 eV on Cu, in the growth that favours each. At saturation the heat on In is 1.37 eV, with chemical potentials, counted from the elements at 0 K, of −0.30 eV for Si and −0.96 eV for In, in equilibrium with solid Cu₄Si from our own calculations, solid Cu₃SiSe₄ from OQMD and solid CuInSiSe₄ (structure by analogy). The higher that is, the less dissolves.", "Relaxing moves the nearest atoms: 4 Se by 0.24 Å inwards on average. By the cell's stress and the host's bulk modulus, each atom of Si would shrink the crystal by 8.1 Å³, or 33% of a mean atom's volume. No moment was put on the solute.", "With the Si on Cu, a check fails. The electrons or holes that it frees crowd the bands of so small a supercell, which can make its energy far too high. That bears only on a much dearer site's figure.", "Only the neutral solute was calculated. The host's bands only touch or overlap slightly, so the real crystal may have a gap, and a charged solute may then cost less."]}, "run_times": {"this_property": ["Choice of a supercell: 2 s on 16 vCPUs (Intel Xeon).", "r²SCAN single point, 9 runs: from 33 s (8 atoms, 840 k-points) to 5.1 min (48 atoms, 140 k-points) on 16 vCPUs (AMD EPYC), summing to 21 min.", "r²SCAN relaxation in a fixed cell, 6 runs (48 atoms, 18 k-points): from 52 s (4 steps) to 4.3 min (16 steps) on 16 vCPUs (AMD EPYC), summing to 11 min.", "Together these used 8.4 vCPU-hours.", "Its runs, timed or not, include those on the perfect crystal, but not any shared ones behind its elements' energies and its competing phases."]}}